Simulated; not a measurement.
{"formula": "Ba2AgGa2", "space_group": "C2/m", "property": "plasma frequency and Fermi velocity", "method": {"name": "r²SCAN", "program": "The DFT code and BoltzTraP2 26.3.1", "known_error": "In our tests on 28 metals, its plasma frequencies missed the measured ones by 13% in the median and were mostly too high, most of all in the magnets Fe and FeSn, at 1.7 and 2.6 times the measured."}, "notes": ["BoltzTraP2 interpolated the bands from 221 irreducible k-points. The sums over the Fermi surface are at 300 K, without spin–orbit coupling. The plasma frequency is Drude's, unscreened. All electrons are taken to have one mean free path λ, which isn't calculated. Correlations that make electrons heavier are left out."], "values": {"plasma_frequency_eV": 1.79, "rms_fermi_velocity_1e5_m_per_s": 2.63, "resistivity_times_mean_free_path_1e-16_ohm_m2": 44.0, "lowest_plasma_frequency_eV": 1.29, "highest_plasma_frequency_eV": 2.09, "resistivity_times_mean_free_path_along_best_axis_1e-16_ohm_m2": 33.4, "resistivity_times_mean_free_path_along_worst_axis_1e-16_ohm_m2": 74.0}, "structure": {"cell": {"a": 11.967, "b": 4.947, "c": 11.888, "beta": 115.52}, "sites": [["Ba", "4i", 0.1012, 0, 0.3862], ["Ba", "4i", 0.2903, 0, 0.8484], ["Ag", "4i", 0.4279, 0, 0.1746], ["Ga", "4i", 0.0436, 0, 0.9243], ["Ga", "4i", 0.407, 0, 0.3993]], "relaxed_in": "r²SCAN", "starting_structure": "a calculated one from the Alexandria database"}, "ground_state": {"method": "r²SCAN", "program": "dft", "energy_above_hull_meV_per_atom": 61, "magnetic_order": "none"}, "notes_on_the_results": {"notes": ["The plasma frequency is 2.09 eV along b, 1.91 at 6° from c and 1.29 at 6° from the normal to the bc plane, with a root mean square of 1.79. On their own k-mesh, these sums have 0.56 states per eV and atom at the Fermi level.", "The resistivity times λ is 33.4 × 10⁻¹⁶ Ω m² along b, 40.6 at 6° from c and 74.0 at 6° from the normal to the bc plane, with a harmonic mean of 44.0."]}, "run_times": {"this_property": ["r²SCAN single point with band energies, 3 runs (10 atoms, 144 k-points): from 12 s (bands at 69 k-points) to 34 s (bands at 320 k-points) on 16 vCPUs (AMD EPYC), summing to 70 s.", "BoltzTraP2, band interpolation and Boltzmann transport, 2 runs (10 atoms, 7 bands): 4 s (69 irreducible k-points) and 4 s (221 irreducible k-points) on 4 vCPUs (AMD EPYC).", "Together these used 19 vCPU-minutes."]}}